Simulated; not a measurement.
{"title": "On α-AlF₃(01-12) at its sixfold site, NbCl₅ hands one Cl to one Al atom, and leaves with one of the surface's halogen atoms", "sort": "barrier of a ligand exchange", "process": "A model of a step in thermal atomic layer etching. Materials and reagents are varied systematically, so this pair needn't be a known or workable etch.", "equation": "F* + NbCl₅ → Cl* + NbFCl₄", "notation": "A star marks what is bound to the surface. Each gas is the one written molecule, though some would condense or form dimers, as those of Al and Ga do strongly.", "surface": "α-AlF₃(01-12) at its sixfold site. The reacting atom is one of the top Al atoms, chosen for its bonds to F. It starts with 6 F as neighbours, of which 1 F is terminal. Only paths that hand the ligand to that atom were searched.", "series": [{"series": "On fluorides and fluorinated surfaces, NbCl₅ hands one Cl to a metal atom, and leaves with one of the surface's halogen atoms", "what_changes": "the surface", "here": "α-AlF₃(01-12) at its sixfold site"}, {"series": "On surfaces of AlF₃, NbCl₅ hands one Cl to a metal atom, and leaves with one of the surface's halogen atoms", "what_changes": "the face or the site", "here": "α-AlF₃(01-12) at its sixfold site"}, {"series": "On α-AlF₃(01-12) at its sixfold site, a reagent hands one Cl to one Al atom, and leaves with one of the surface's halogen atoms", "what_changes": "the reagent", "here": "NbCl₅"}], "method": {"slab": "The slab was cut from the crystal, at r²SCAN+rVV10's lattice, as a stoichiometric and nonpolar one whose ending the learned potential PET-MAD chose. Both its sides were relaxed in r²SCAN+rVV10 before its lowest atoms were held. For this record DFT relaxed all but the 56 held atoms of the slab's 192 (Al₄₈F₁₄₄), in a periodic cell of 13.87 by 13.87 Å at 88° (1.92 nm²) that is 27.5 Å high.", "dft": "Plane-wave PAW DFT, with a cutoff of 570 eV (around which the plane waves fade out), the Γ point alone, Gaussian smearing of 0.02 eV and a dipole correction. Each gas is one molecule in a box, at the same cutoff. Structures were converged on r²SCAN+rVV10's own forces, to 0.03 eV/Å unless a doubt says otherwise, by our optimiser, in which a learned potential only chooses the next point. Each energy is then a single point with a search for lower electronic states, magnetic ones included. The values in HSE06-D3(BJ), rev-vdW-DF2, RPBE and ωB97M-V are such single points on r²SCAN+rVV10's structures, and not those methods' own minima or saddles. RPBE has no dispersion term, so can put a state that dispersion binds, as it does a large adsorbed molecule, far too high.", "search": "Paths were searched with the potential PET-MAD (PET-MAD-S 1.6, learned from r²SCAN without spin), with D3(BJ) added. From 75 choices of reacting atoms it relaxed 312 poses with the bonds half made, tried to climb from 45 of them to saddles, and drove the bonds from 20 other starts, and found 31 paths, repeats included. The choices were of these sorts: Nb goes to a terminal F of the same Al atom; Nb goes to a bridging F of the same Al atom; Nb goes to a bridging F that isn't bonded to that Al atom; Nb goes to a terminal F that isn't bonded to that Al atom. 6 of the lowest paths were then tried in DFT. The record gives one that runs downhill from the gas if there is one, and otherwise the lowest, preferring those without side reactions. Each saddle has a negative curvature in DFT, and was followed down on both sides. A lower path, or another reaction altogether, may exist. Any barrier between the gas and the path's start wasn't searched for in DFT. Where a path's products lie above its saddle, it was ranked mostly by their energy in the potential. The potential also searched for deeper bound states, from about 30 starts in which the ligand had already passed.", "zero_point_terms": "They are harmonic, from the vibrations of 13 atoms at and around the reacting bonds, with all the others held.", "warnings": "The optimiser's points go through the program's interface for dynamics, which can warn of a trajectory's energy whenever the search jumps to an unrelated structure. A real change of electronic state at a given structure shows against its single point, and is then listed as a doubt."}, "known_errors": ["This sort missed our check against the temperatures at which chlorosilanes begin to exchange Cl for F on fluoride powders, which tests only an order. Over 14 cases, the path's highest point over the free reagent in r²SCAN+rVV10 put 16 of 22 like pairs (73%) in the measured order, where the mark was 75% and chance gives 50%. No other reagent or sort of surface was tested. Si(CH₃)₄, which doesn't react, lay above SiCl₄ on 5 of the 5 fluorides that have both values, where the mark was 5 of 6. No single step's measured barrier was found.", "A search with twice the effort and another seed led DFT to a highest saddle or a product over 0.1 eV lower in 8 of 28 repeated cases (by up to 1.19 eV), and to another sort of outcome in 3. On bare oxides alone, it found a lower one in 4 of 7. A finer k-mesh changed 14 cases' energies by 0.003 eV on average (0.4% of their mean size), and by at most 0.01.", "Molecules and crystals passed our check of the changes between like cases, against measured or tabulated enthalpies, which include the vibrations that these energies lack. r²SCAN+rVV10's mean errors, with their shares of the enthalpies' mean size, were 0.17 eV (5%) for 19 sublimations of halides, 0.10 eV (9%) for 13 gaseous dimers and adducts, 0.31 eV (33%) for 9 gas reactions that each exchange two to four F for Cl (half of it from InF₃ alone) and 0.33 eV (35%) for 4 reactions that form gaseous acetylacetonates. In the first two groups its values mostly lie above the enthalpies. On r²SCAN+rVV10's structures the four shares were 4, 8, 50 and 52% in HSE06-D3(BJ); 11, 10, 39 and 46% in rev-vdW-DF2; 43, 42, 41 and 53% in RPBE; 4, 5, 35 and 24% in ωB97M-V.", "Energies are electronic ones, extrapolated to no smearing, with no zero-point, thermal or entropy terms and no spin–orbit coupling. They hold for this slab and coverage, and the slab's size wasn't varied for this case."], "doubts": ["Some of these results are doubtful; see the notes after them."], "reacting_bonds": {"site_and_mechanism": "Nb goes to a terminal F of the same Al atom", "bonds_to_form": ["Cl195–Al18", "Nb193–F178"], "bonds_to_break": ["Nb193–Cl195"], "bonds_free_to_break_or_stay": ["F178–Al18"]}, "outcome": "Two saddles were found on the path. This path's largest rise is from the adsorbed complex to the products apart. Off this path, a larger rise is the leaving molecule's desorption (with any later settling of the surface), after the exchange, from the most strongly bound state that a separate search found.", "values": [{"quantity": "barrier", "definition": "The energy of saddle 1 less that of the adsorbed complex. It's the path's largest rise from a minimum to a later saddle. The path itself starts 0.26 eV above the latter, and no barrier between those two was calculated.", "eV": {"r²SCAN+rVV10": 1.26, "HSE06-D3(BJ)": 1.24, "rev-vdW-DF2": 1.18, "RPBE": 1.07, "ωB97M-V": 1.21}, "agreement": "The slab's 4 methods with dispersion span 0.08 eV, or 6% of r²SCAN+rVV10's value.", "zero_point_term_to_add_eV": {"r²SCAN+rVV10": -0.01}}, {"quantity": "saddle's energy from the gas", "definition": "The energy of saddle 1 less that of the reactants apart. It's negative where the saddle lies below the gas's level.", "eV": {"r²SCAN+rVV10": -0.55, "HSE06-D3(BJ)": -0.45, "rev-vdW-DF2": -0.28, "RPBE": 0.87, "ωB97M-V": -0.61}, "agreement": "The slab's 4 methods with dispersion agree on the sign, and span 0.33 eV, or 60% of r²SCAN+rVV10's value. RPBE, without dispersion, has the opposite sign to r²SCAN+rVV10.", "zero_point_term_to_add_eV": {"r²SCAN+rVV10": 0.02}}, {"quantity": "reverse barrier", "definition": "The energy of saddle 1 less that of the path's end. It's the largest such rise on the way back from the path's end.", "eV": {"r²SCAN+rVV10": 1.03, "HSE06-D3(BJ)": 1.05, "rev-vdW-DF2": 0.95, "RPBE": 0.97, "ωB97M-V": 1.03}, "agreement": "The slab's 4 methods with dispersion span 0.10 eV, or 10% of r²SCAN+rVV10's value.", "zero_point_term_to_add_eV": {"r²SCAN+rVV10": 0.0}}, {"quantity": "largest rise", "definition": "Each method's own largest rise from one state to a later one, between the reactants and the products, among the path's states that it calculated. In r²SCAN+rVV10 it's from the adsorbed complex to the products apart.", "eV": {"r²SCAN+rVV10": 1.91, "HSE06-D3(BJ)": 1.81, "rev-vdW-DF2": 1.59, "RPBE": 1.07, "ωB97M-V": 1.85}, "agreement": "The slab's 4 methods with dispersion span 0.32 eV, or 17% of r²SCAN+rVV10's value.", "zero_point_term_to_add_eV": {"r²SCAN+rVV10": -0.04}}, {"quantity": "adsorption energy", "definition": "The energy of the adsorbed complex less that of the reactants apart. It's negative where the gas binds. That state is a chemically bound adduct, with Nb193–F178 formed. Only places near the reacting sites were searched.", "eV": {"r²SCAN+rVV10": -1.8, "HSE06-D3(BJ)": -1.7, "rev-vdW-DF2": -1.46, "RPBE": -0.21, "ωB97M-V": -1.82}, "agreement": "The slab's 4 methods with dispersion agree on the sign, and span 0.36 eV, or 20% of r²SCAN+rVV10's value. RPBE, without dispersion, has the same sign as r²SCAN+rVV10.", "zero_point_term_to_add_eV": {"r²SCAN+rVV10": 0.03}}, {"quantity": "reaction energy", "definition": "The energy of the products apart less that of the reactants apart. It's negative where the step releases energy. The surface after was relaxed from this path's end, and may not be in its lowest form.", "eV": {"r²SCAN+rVV10": 0.11, "HSE06-D3(BJ)": 0.11, "rev-vdW-DF2": 0.13, "RPBE": 0.16, "ωB97M-V": 0.03}, "agreement": "The slab's 4 methods with dispersion agree on the sign, and span 0.10 eV, or 91% of r²SCAN+rVV10's value. RPBE, without dispersion, has the same sign as r²SCAN+rVV10.", "zero_point_term_to_add_eV": {"r²SCAN+rVV10": -0.01}}, {"quantity": "reaction energy before anything leaves", "definition": "The energy of the path's end less that of the reactants apart.", "eV": {"r²SCAN+rVV10": -1.58, "HSE06-D3(BJ)": -1.51, "rev-vdW-DF2": -1.23, "RPBE": -0.11, "ωB97M-V": -1.65}, "agreement": "The slab's 4 methods with dispersion agree on the sign, and span 0.42 eV, or 27% of r²SCAN+rVV10's value. RPBE, without dispersion, has the same sign as r²SCAN+rVV10.", "zero_point_term_to_add_eV": {"r²SCAN+rVV10": 0.03}}, {"quantity": "desorption energy of what leaves", "definition": "The energy of the products apart less that of the path's end. It includes the surface's relaxation afterwards, and no barrier to it was searched for.", "eV": {"r²SCAN+rVV10": 1.68, "HSE06-D3(BJ)": 1.62, "rev-vdW-DF2": 1.36, "RPBE": 0.26, "ωB97M-V": 1.68}, "agreement": "The slab's 4 methods with dispersion agree on the sign, and span 0.32 eV, or 19% of r²SCAN+rVV10's value. RPBE, without dispersion, has the same sign as r²SCAN+rVV10.", "zero_point_term_to_add_eV": {"r²SCAN+rVV10": -0.03}}, {"quantity": "energy of the deepest bound state that a separate search found", "definition": "From the reactants apart. The potential proposed it, and DFT relaxed it. The way into it wasn't calculated. In it the exchange is done, and the molecule that is to leave is still adsorbed. It has the bonds Al17–F178 1.81, Al18–Cl194 2.16, F178–Nb193 2.13, F179–Nb193 2.16, Nb193–Cl195 2.26, Nb193–Cl196 2.24, Nb193–Cl197 2.31 and Nb193–Cl198 2.29 Å.", "eV": {"r²SCAN+rVV10": -2.08, "HSE06-D3(BJ)": -1.93, "rev-vdW-DF2": -1.66, "RPBE": -0.31, "ωB97M-V": -2.11}, "agreement": "The slab's 4 methods with dispersion agree on the sign, and span 0.45 eV, or 22% of r²SCAN+rVV10's value. RPBE, without dispersion, has the same sign as r²SCAN+rVV10."}, {"quantity": "rise from that state", "definition": "The energy of the leaving gas and the surface after the step, less that state's. It is the leaving molecule's desorption (with any later settling of the surface), after the exchange, from the most strongly bound state that a separate search found. It matters only if the molecule reaches that state. The other values count from the path's own states.", "eV": {"r²SCAN+rVV10": 2.19, "HSE06-D3(BJ)": 2.04, "rev-vdW-DF2": 1.79, "RPBE": 0.47, "ωB97M-V": 2.14}, "agreement": "The slab's 4 methods with dispersion span 0.40 eV, or 18% of r²SCAN+rVV10's value."}], "rate_constants": {"about": "log₁₀ of rates in s⁻¹ over one saddle at one site, by harmonic transition-state theory. Each takes its method's energies, and r²SCAN+rVV10's quantum vibrations of the atoms that the zero-point terms cover, with those under 50 cm⁻¹ raised to that. The spread is that of the methods with dispersion. It isn't the whole error, since tunnelling, other paths, anharmonic motion and the other atoms' entropy are left out. None is given where a barrier is too low for the theory, or from a molecule that the method binds by under 3kT. They haven't been checked against measurements, and aren't rates of growth or etching.", "tables": [{"of": "From the gas over saddle 1. It's for a free site and an ideal gas at 1 Torr, and holds while adsorbed molecules mostly desorb again. None is given where they would mostly fill the site. The products lie above this saddle, so the whole step can be far slower.", "rates": [{"celsius": 350, "log10_per_second": {"r²SCAN+rVV10": null, "HSE06-D3(BJ)": 2.8, "rev-vdW-DF2": 1.4, "RPBE": -7.9, "ωB97M-V": null}}]}, {"of": "From the adsorbed complex over saddle 1. The molecule can desorb instead, so this doesn't rank gases by how readily they react. The products lie above this saddle, so the whole step can be far slower.", "rates": [{"celsius": 150, "log10_per_second": {"r²SCAN+rVV10": -2.2, "HSE06-D3(BJ)": -2.0, "rev-vdW-DF2": -1.2, "RPBE": 0.1, "ωB97M-V": -1.6}, "spread_in_decades": 1.0}, {"celsius": 250, "log10_per_second": {"r²SCAN+rVV10": 0.7, "HSE06-D3(BJ)": 0.8, "rev-vdW-DF2": 1.5, "RPBE": 2.5, "ωB97M-V": 1.2}, "spread_in_decades": 0.8}, {"celsius": 350, "log10_per_second": {"r²SCAN+rVV10": 2.6, "HSE06-D3(BJ)": 2.8, "rev-vdW-DF2": 3.3, "RPBE": 4.2, "ωB97M-V": 3.1}, "spread_in_decades": 0.7}]}, {"of": "Backwards from the path's end over saddle 1. The molecule can desorb instead, so this doesn't rank gases by how readily they react.", "rates": [{"celsius": 150, "log10_per_second": {"r²SCAN+rVV10": 0.2, "HSE06-D3(BJ)": -0.1, "rev-vdW-DF2": 1.2, "RPBE": 0.9, "ωB97M-V": 0.1}, "spread_in_decades": 1.3}, {"celsius": 250, "log10_per_second": {"r²SCAN+rVV10": 2.5, "HSE06-D3(BJ)": 2.3, "rev-vdW-DF2": 3.3, "RPBE": 3.1, "ωB97M-V": 2.5}, "spread_in_decades": 1.0}, {"celsius": 350, "log10_per_second": {"r²SCAN+rVV10": 4.1, "HSE06-D3(BJ)": 3.9, "rev-vdW-DF2": 4.8, "RPBE": 4.6, "ωB97M-V": 4.1}, "spread_in_decades": 0.9}]}]}, "notes": ["The bond Nb193–F178 is already made at the path's start, so the reagent is chemically bound there, and any barrier to that bond's forming is unknown."], "states": {"about": "All of these are r²SCAN+rVV10's, unless a key names another method. An atom's number is its place in the cell, and a bonded neighbour is any atom within about 1.3 times the sum of the covalent radii, which at a saddle can be a mere contact. Energies count from the surface before the step, with any arriving gas far away. An imaginary wavenumber is from DFT's curvature along a direction that the optimiser's model gave, so its size is a lower limit. A slab's gap and edges are those of the whole thin slab at its k-points, surface states and underside included, so they aren't the material's own. Where a molecule has no bound empty level, its LUMO is a state of its box. The dipole is the whole cell's, and is positive where its positive end is on top.", "in_order": [{"state": "the surface before the step", "is": "a minimum", "lengths_Å": {"F178–Al18": 1.66}, "bonded_neighbours_Å": {"Al18": "F178 1.66, F65 1.83, F117 1.84, F105 1.85, F104 1.86, F61 1.90", "F178": "Al18 1.66"}, "bader_charges_e": {"Al18": 2.66, "F178": -0.87}, "gap_eV": {"r²SCAN+rVV10": 6.76, "HSE06-D3(BJ)": 8.19}, "band_edges_from_the_vacuum_eV": {"r²SCAN+rVV10": {"highest_filled": -10.18, "lowest_empty": -3.42}, "HSE06-D3(BJ)": {"highest_filled": -11.36, "lowest_empty": -3.17}}, "dipole_e_Å": 0.0}, {"state": "the arriving gas", "is": "a molecule of NbCl₅", "lengths_Å": {"Nb193–Cl195": 2.32}, "bonded_neighbours_Å": {"Nb193": "Cl197 2.27, Cl196 2.27, Cl198 2.27, Cl195 2.32, Cl194 2.32", "Cl195": "Nb193 2.32"}, "bader_charges_e": {"Nb193": 2.41, "Cl195": -0.51}, "homo_lumo_gap_eV": {"r²SCAN+rVV10": 3.18, "HSE06-D3(BJ)": 4.05}}, {"state": "the adsorbed complex", "is": "a minimum off the path, the lowest that was found with the gas whole, which may lie at another site", "energy_eV": -1.8, "lengths_Å": {"Nb193–Cl195": 2.72, "Nb193–F178": 2.09, "Cl195–Al18": 2.26}, "bonded_neighbours_Å": {"Al18": "F105 1.78, F117 1.81, F65 1.82, F104 1.83, F61 1.86, Cl195 2.26", "F178": "Al17 1.79, Nb193 2.09", "Nb193": "F178 2.09, Cl194 2.24, Cl198 2.26, Cl196 2.29, Cl197 2.31, Cl195 2.72", "Cl195": "Al18 2.26, Nb193 2.72"}, "bader_charges_e": {"Al18": 2.64, "F178": -0.82, "Nb193": 2.51, "Cl195": -0.74, "sum over the atoms from the gas": 0.01}, "gap_eV": {"r²SCAN+rVV10": 3.23, "HSE06-D3(BJ)": 4.14}, "dipole_e_Å": 0.68, "other_bonds_since_the_reactants": "Al17–F178 formed"}, {"state": "the path's start", "is": "a minimum", "energy_eV": -1.55, "lengths_Å": {"Cl195–Al18": 3.89, "Nb193–F178": 2.05, "Nb193–Cl195": 2.55, "F178–Al18": 1.78}, "other_bonds_since_the_reactants": "Al16–Cl195 and Al17–Cl197 formed"}, {"state": "saddle 1", "is": "a saddle", "energy_eV": -0.55, "lengths_Å": {"Cl195–Al18": 2.88, "Nb193–F178": 1.88, "Nb193–Cl195": 2.78, "F178–Al18": 2.88}, "angles_deg": {"Nb193–Cl195–Al18": 94, "F178–Al18–Cl195": 58, "Cl195–Nb193–F178": 71, "Al18–F178–Nb193": 119}, "imaginary_wavenumber_per_cm": 82, "bonded_neighbours_Å": {"Al18": "F105 1.76, F65 1.78, F104 1.78, F61 1.79, F117 1.82", "F178": "Nb193 1.88", "Nb193": "F178 1.88, Cl194 2.24, Cl196 2.25, Cl198 2.26, Cl197 2.57, Cl195 2.78", "Cl195": "Al16 2.44, Nb193 2.78"}, "bader_charges_e": {"Al18": 2.65, "F178": -0.64, "Nb193": 2.56, "Cl195": -0.75}, "gap_eV": {"r²SCAN+rVV10": 2.82, "HSE06-D3(BJ)": 3.76}, "dipole_e_Å": 0.96, "other_bonds_since_the_reactants": "Al16–Cl195 and Al17–Cl197 formed"}, {"state": "intermediate 1", "is": "a minimum", "energy_eV": -1.14, "lengths_Å": {"Cl195–Al18": 2.25, "Nb193–F178": 1.87, "Nb193–Cl195": 2.7, "F178–Al18": 3.59}, "other_bonds_since_the_reactants": "Al17–Cl197 formed"}, {"state": "saddle 2", "is": "a saddle", "energy_eV": -0.89, "lengths_Å": {"Cl195–Al18": 2.18, "Nb193–F178": 1.84, "Nb193–Cl195": 3.5, "F178–Al18": 3.63}, "angles_deg": {"Nb193–Cl195–Al18": 112, "F178–Al18–Cl195": 60, "Cl195–Nb193–F178": 64, "Al18–F178–Nb193": 116}, "imaginary_wavenumber_per_cm": 37, "bonded_neighbours_Å": {"Al18": "F105 1.81, F65 1.83, F117 1.83, F104 1.85, F61 1.90, Cl195 2.18", "F178": "Nb193 1.84", "Nb193": "F178 1.84, Cl194 2.23, Cl196 2.26, Cl198 2.28, Cl197 2.47", "Cl195": "Al18 2.18"}, "bader_charges_e": {"Al18": 2.63, "F178": -0.6, "Nb193": 2.57, "Cl195": -0.81}, "gap_eV": {"r²SCAN+rVV10": 2.5, "HSE06-D3(BJ)": 3.4}, "dipole_e_Å": 0.87, "other_bonds_since_the_reactants": "Al17–Cl197 formed"}, {"state": "the path's end", "is": "a minimum", "energy_eV": -1.58, "lengths_Å": {"Cl195–Al18": 2.15, "Nb193–F178": 1.87, "Nb193–Cl195": 4.68, "F178–Al18": 4.03}, "bonded_neighbours_Å": {"Al18": "F105 1.81, F65 1.83, F117 1.86, F104 1.86, F61 1.91, Cl195 2.15", "F178": "Nb193 1.87", "Nb193": "F178 1.87, F179 2.15, Cl196 2.24, Cl198 2.26, Cl194 2.30, Cl197 2.54", "Cl195": "Al18 2.15"}, "bader_charges_e": {"Al18": 2.63, "F178": -0.62, "Nb193": 2.64, "Cl195": -0.81}, "gap_eV": {"r²SCAN+rVV10": 2.31, "HSE06-D3(BJ)": 3.22}, "dipole_e_Å": 0.63, "other_bonds_since_the_reactants": "Al17–Cl197 and F179–Nb193 formed"}, {"state": "the surface after the step", "is": "a minimum", "lengths_Å": {"Cl195–Al18": 2.14}, "bonded_neighbours_Å": {"Al18": "F65 1.83, F117 1.84, F105 1.84, F104 1.85, F61 1.91, Cl195 2.14", "Cl195": "Al18 2.14"}, "bader_charges_e": {"Al18": 2.63, "Cl195": -0.81}, "gap_eV": {"r²SCAN+rVV10": 5.26, "HSE06-D3(BJ)": 6.18}, "band_edges_from_the_vacuum_eV": {"r²SCAN+rVV10": {"highest_filled": -8.69, "lowest_empty": -3.43}, "HSE06-D3(BJ)": {"highest_filled": -9.36, "lowest_empty": -3.18}}, "dipole_e_Å": -0.01}, {"state": "the leaving gas", "is": "a molecule of NbCl₄F", "lengths_Å": {"Nb193–F178": 1.87}, "bonded_neighbours_Å": {"F178": "Nb193 1.87", "Nb193": "F178 1.87, Cl194 2.27, Cl196 2.27, Cl198 2.27, Cl197 2.32"}, "bader_charges_e": {"F178": -0.61, "Nb193": 2.54}, "homo_lumo_gap_eV": {"r²SCAN+rVV10": 3.64, "HSE06-D3(BJ)": 4.54}}]}, "structures": {"about": "Positions in Å of the reacting groups and the atoms that hold them, with the vacuum along +z. The minima and saddles are r²SCAN+rVV10's. The slab is periodic in its plane, so two bonded atoms may be printed a cell apart.", "the path's start": "Al16 10.90 3.81 14.74; Al17 7.36 0.44 14.70; Al18 10.88 0.32 14.76; F61 11.12 -0.06 13.01; F65 12.65 0.02 15.04; F104 11.22 2.05 14.46; F105 9.14 0.65 14.46; F117 10.52 -1.43 15.09; F178 10.78 0.54 16.51; F179 6.97 -2.70 16.56; Nb193 10.14 1.25 18.33; Cl194 9.87 -0.83 19.20; Cl195 10.84 3.40 17.13; Cl196 9.12 2.51 19.88; Cl197 7.99 0.84 17.17; Cl198 12.29 1.28 19.07", "saddle 1": "Al16 10.93 3.76 14.65; Al17 7.37 0.41 14.78; Al18 10.91 0.40 14.65; F61 11.13 -0.14 12.96; F65 12.60 0.13 15.12; F104 11.22 2.04 14.03; F105 9.18 0.70 14.55; F117 10.55 -1.33 15.09; F178 10.67 -0.24 17.45; F179 6.86 -2.72 16.51; Nb193 9.76 0.96 18.58; Cl194 8.82 -0.37 20.13; Cl195 11.16 2.42 16.67; Cl196 8.66 2.91 18.84; Cl197 7.82 0.22 17.08; Cl198 11.59 1.43 19.83", "saddle 2": "Al16 10.91 3.88 14.53; Al17 7.34 0.38 14.74; Al18 10.85 0.39 14.92; F61 11.07 0.02 13.07; F65 12.64 0.05 15.04; F104 11.20 2.13 14.43; F105 9.10 0.64 14.55; F117 10.54 -1.40 15.09; F178 9.41 -1.92 17.33; F179 6.96 -2.78 16.56; Nb193 8.55 -1.17 18.78; Cl194 6.63 -2.02 19.54; Cl195 10.76 0.91 17.04; Cl196 8.90 0.71 19.98; Cl197 7.41 0.27 17.14; Cl198 9.93 -2.41 20.11", "the path's end": "Al16 10.91 3.87 14.53; Al17 7.35 0.37 14.76; Al18 10.85 0.42 14.91; F61 11.07 -0.02 13.06; F65 12.64 0.03 15.01; F104 11.20 2.13 14.29; F105 9.10 0.62 14.49; F117 10.52 -1.39 15.15; F178 9.26 -2.19 17.54; F179 6.99 -2.79 16.53; Nb193 7.62 -1.98 18.42; Cl194 5.36 -1.67 18.66; Cl195 10.81 1.11 16.94; Cl196 8.35 -0.85 20.21; Cl197 7.59 0.17 17.08; Cl198 7.67 -4.10 19.23", "the deeper bound state": "Al17 7.36 0.34 14.77; Al18 10.84 0.43 14.87; F61 11.10 -0.01 13.04; F65 12.63 0.08 15.04; F104 11.21 2.15 14.27; F105 9.10 0.60 14.41; F117 10.53 -1.38 15.10; F178 7.68 -0.14 16.48; F179 7.09 -2.73 16.54; Nb193 7.46 -1.38 18.19; Cl194 10.65 1.14 16.90; Cl195 7.13 -2.97 19.77; Cl196 7.91 0.39 19.48; Cl197 9.63 -2.09 17.85; Cl198 5.20 -1.04 17.94"}, "notes_on_the_results": {"doubts": ["DFT also converged a saddle 0.62 eV lower, on a proposed path that it didn't follow. That may belong to only a part of the step or lead to a poorer product, or the barrier may be that much lower."]}, "run_times": ["search for a molecule's low forms with the learned potential OrbMol-v2, 2 runs (6 atoms): 14 to 24 s each on 8 vCPUs (AMD EPYC, Intel Xeon).", "search for the step's paths with the learned potential PET-MAD and D3(BJ) (198 atoms): 10,117 s on 16 vCPUs (Intel Xeon).", "r²SCAN+rVV10 relaxation, with the learned potential PET-MAD choosing the steps, 10 runs (192 to 198 atoms): 77 to 648 s each on 16 vCPUs (AMD EPYC, Intel Xeon).", "r²SCAN+rVV10 single point, with a search for lower electronic states, 15 runs (192 to 198 atoms): 75 to 453 s each on 16 vCPUs (AMD EPYC, AMD EPYC 9755, Intel Xeon, Intel Xeon 6975P-C).", "r²SCAN+rVV10 relaxation of a molecule in the DFT code, with the learned potential PET-MAD choosing the steps, 3 runs (6 atoms): 43 to 63 s each on 8 vCPUs (AMD EPYC, Intel Xeon).", "r²SCAN+rVV10 single point of a molecule in the DFT code, with a search for lower electronic states, 6 runs (6 atoms): 37 to 87 s each on 8 vCPUs (AMD EPYC).", "r²SCAN+rVV10 search for saddles and their ends in the DFT code, with the learned potential PET-MAD choosing the steps (198 atoms): 3,758 s on 16 vCPUs (AMD EPYC).", "rev-vdW-DF2 single point of a molecule in the DFT code, with a search for lower electronic states, 4 runs (6 atoms): 18 to 49 s each on 8 vCPUs (AMD EPYC, Intel Xeon).", "RPBE single point of a molecule in the DFT code, with a search for lower electronic states, 4 runs (6 atoms): 19 to 26 s each on 8 vCPUs (AMD EPYC, Intel Xeon).", "HSE06-D3(BJ) single point of a molecule in the DFT code, with a search for lower electronic states, 2 runs (6 atoms): 21 to 22 s each on 8 vCPUs (AMD EPYC).", "ωB97M-V single point of a molecule in the DFT code, with a search for lower electronic states, 2 runs (6 atoms): 48 to 125 s each on 8 vCPUs (AMD EPYC, Intel Xeon).", "rev-vdW-DF2 single point, with a search for lower electronic states, 4 runs (192 to 198 atoms): 48 to 76 s each on 16 vCPUs (AMD EPYC).", "RPBE single point, with a search for lower electronic states, 4 runs (192 to 198 atoms): 39 to 62 s each on 16 vCPUs (AMD EPYC).", "HSE06-D3(BJ) single point, with a search for lower electronic states, 3 runs (192 to 198 atoms): 19 to 21 s each on one H100.", "ωB97M-V single point, with a search for lower electronic states, 2 runs (192 atoms): 36 to 45 s each on one H200.", "rev-vdW-DF2 single points on 5 structures in the DFT code, with a search for lower electronic states (198 atoms): 605 s on 16 vCPUs (Intel Xeon 6975P-C).", "RPBE single points on 5 structures in the DFT code, with a search for lower electronic states (198 atoms): 415 s on 16 vCPUs (Intel Xeon 6975P-C).", "HSE06-D3(BJ) single points on 5 structures in the DFT code, with a search for lower electronic states (198 atoms): 108 s on one H100.", "ωB97M-V single points on 5 structures in the DFT code, with a search for lower electronic states (198 atoms): 215 s on one H100.", "r²SCAN+rVV10 force constants by finite differences in the DFT code, 6 runs (192 to 198 atoms): 500 to 2,116 s each on 16 vCPUs (AMD EPYC, Intel Xeon, Intel Xeon 6975P-C).", "r²SCAN+rVV10 force constants by finite differences in the DFT code, 2 runs (6 atoms): 137 to 239 s each on 8 vCPUs (AMD EPYC, Intel Xeon).", "search for bound states with the learned potential PET-MAD and D3(BJ) (198 atoms): 534 s on 16 vCPUs (Intel Xeon).", "ωB97M-V single point, with a search for lower electronic states, 2 runs (192 to 198 atoms): 46 s each on one H100.", "HSE06-D3(BJ) single point, with a search for lower electronic states (192 atoms): 16 s on one H200.", "search for low forms with the learned potential PET-MAD and D3(BJ) (192 atoms): 1,493 s on 16 vCPUs (Intel Xeon).", "r²SCAN+rVV10 relaxation of a molecule in the DFT code, with the learned potential OrbMol-v2 choosing the steps, 3 runs (6 atoms): 25 to 32 s each on 16 vCPUs (AMD EPYC).", "HSE06-D3(BJ) single point of a molecule in the DFT code, with a search for lower electronic states, 2 runs (6 atoms): 12 to 18 s each on one H200.", "ωB97M-V single point of a molecule in the DFT code, with a search for lower electronic states, 2 runs (6 atoms): 17 to 22 s each on one H200."]}